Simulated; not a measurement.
{"formula": "Tl", "space_group": "P6_3/mmc", "property": "relaxed structure and ground state", "method": {"name": "r²SCAN", "program": "dft", "spin_orbit_shift_from": {"band gap": "r²SCAN+SOC"}, "in_general": "The crystal is relaxed with density functional theory in a plane-wave PAW code, using r²SCAN, a meta-GGA functional, with spin. DFT starts from a learned potential's guess (PET-MAD or PET-OMat) where that lies near the starting structure, and from the starting structure too where the guess goes far. A few collinear magnetic orders are tried wherever a moment survives, and the relaxation keeps the starting symmetry unless such an order lowers it. All this is at 0 K, for perfectly ordered crystals, without zero-point energy, spin–orbit coupling, a Hubbard U or long-range dispersion forces."}, "values": {"volume_Å3_per_atom": 30.1, "density_g_per_cm3": 11.28, "formation_energy_eV_per_atom": 0.0, "cohesive_energy_eV_per_atom": 2.08, "band_gap_eV": 0.0, "formation_energy_with_spin_orbit_eV_per_atom": 0.0, "band_gap_with_spin_orbit_eV": 0.0, "magnetic_order": "none"}, "structure": {"cell": {"a": 3.54, "c": 5.548}, "sites": [["Tl", "2c", "1/3", "2/3", 0.25]], "relaxed_in": "r²SCAN", "starting_structure": "a measured one from the Crystallography Open Database", "before_relaxation": {"space_group": "P6_3/mmc", "cell": {"a": 3.456, "c": 5.525}, "sites": [["Tl", "2c", "1/3", "2/3", 0.25]]}}, "measured": ["Measured at 297 K: a = 3.456 Å and c = 5.525 Å (Wyckoff, Crystal Structures, volume 1, 1963; COD 9008519). The relaxed volume is 5.4% larger."], "notes_on_the_results": {"notes": ["Relaxed Tl: space group P6_3/mmc, 2 atoms in the primitive cell, 30.10 Å³ per atom, 11.28 g/cm³", "Neighbours: Tl has 12 Tl (6 at 3.45 and 6 at 3.54 Å) [anticuboctahedron].", "Formation energy: 0.000 eV per atom, from hcp Tl (space group P6_3/mmc).", "Magnetism: no moments survive from a start with parallel spins.", "Band gap (r²SCAN): none, so it is a metal. The density of states at the Fermi level, averaged over about 0.1 eV, is 0.41 per eV per atom.", "In r²SCAN it is a metal with spin–orbit coupling and without it. The coupling lowers the density of states at the Fermi level by 0.02 per eV per atom, to 0.39.", "In r²SCAN the coupling hardly changes the formation energy."]}, "run_times": {"this_calculation": ["r²SCAN single point (2 atoms, 196 k-points, spin-polarised): 2 s on 4 vCPUs (AMD EPYC).", "r²SCAN relaxation, 2 runs (2 atoms): 14 s (1,764 k-points, 7 steps) and 25 s (4,332 k-points, 6 steps) on 4 vCPUs (AMD EPYC).", "r²SCAN single point with band energies (2 atoms, 847 k-points, bands at 300 k-points): 4 s on 4 vCPUs (AMD EPYC).", "r²SCAN single point with density of states (2 atoms, 2,816 k-points): 11 s on 4 vCPUs (AMD EPYC).", "r²SCAN+SOC single point with density of states (2 atoms, 2,816 k-points): 6 s on 16 vCPUs (AMD EPYC).", "Together these used 5.3 vCPU-minutes."]}}